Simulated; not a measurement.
{"formula": "ZrPt2In7", "space_group": "I4/mmm", "property": "plasma frequency and Fermi velocity", "method": {"name": "r²SCAN", "program": "The DFT code and BoltzTraP2 26.3.1", "known_error": "In our tests on 28 metals, its plasma frequencies missed the measured ones by 13% in the median and were mostly too high, most of all in the magnets Fe and FeSn, at 1.7 and 2.6 times the measured."}, "notes": ["BoltzTraP2 interpolated the bands from 244 irreducible k-points. The sums over the Fermi surface are at 300 K, without spin–orbit coupling. The plasma frequency is Drude's, unscreened. All electrons are taken to have one mean free path λ, which isn't calculated. Correlations that make electrons heavier are left out."], "values": {"plasma_frequency_eV": 5.04, "rms_fermi_velocity_1e5_m_per_s": 8.67, "resistivity_times_mean_free_path_1e-16_ohm_m2": 18.2, "lowest_plasma_frequency_eV": 3.32, "highest_plasma_frequency_eV": 5.71, "resistivity_times_mean_free_path_along_best_axis_1e-16_ohm_m2": 14.5, "resistivity_times_mean_free_path_along_worst_axis_1e-16_ohm_m2": 37.4}, "structure": {"cell": {"a": 4.545, "c": 21.33}, "sites": [["Zr", "2a", 0, 0, 0], ["Pt", "4e", 0, 0, 0.1728], ["In", "2b", 0, 0, 0.5], ["In", "4d", 0, 0.5, 0.25], ["In", "8g", 0, 0.5, 0.1029]], "relaxed_in": "r²SCAN", "starting_structure": "a calculated one, made by putting other elements into a structure from the Materials Project or the Crystallography Open Database and relaxing it with the learned potential PET-OMat"}, "ground_state": {"method": "r²SCAN", "program": "dft", "energy_above_hull_meV_per_atom": 18, "magnetic_order": "none"}, "notes_on_the_results": {"notes": ["The plasma frequency is 5.71 eV in the ab plane and 3.32 along c, with a root mean square of 5.04. On their own k-mesh, these sums have 0.28 states per eV and atom at the Fermi level.", "The resistivity times λ is 14.5 × 10⁻¹⁶ Ω m² in the ab plane and 37.4 along c, with a harmonic mean of 18.2."]}, "run_times": {"this_property": ["r²SCAN single point with band energies (10 atoms, 243 k-points, bands at 48 k-points): 19 s on 4 vCPUs (AMD EPYC).", "r²SCAN single point with band energies, 4 runs (10 atoms, 243 k-points): from 11 s (bands at 108 k-points) to 24 s (bands at 320 k-points) on 16 vCPUs (AMD EPYC), summing to 68 s.", "BoltzTraP2, band interpolation and Boltzmann transport, 3 runs (10 atoms, 5 bands): from 7 s (48 irreducible k-points) to 10 s (244 irreducible k-points) on 4 vCPUs (Intel Xeon), summing to 27 s.", "Together these used 21 vCPU-minutes."]}}